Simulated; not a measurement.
{"formula": "CuZn3O(PO4)2", "space_group": "C2/m", "property": "lattice thermal conductivity", "of": {"temperature_K": 600}, "method": {"name": "the phonons' Boltzmann equation by relaxation times, with three-phonon and isotope scattering but none by spins, and wave-like tunnelling between branches, on forces from r²SCAN", "program": "The DFT code and phono3py 4.13, with our own scripts for the force constants", "known_error": "In our tests near 300 K, some in PBEsol, crystals that were too anharmonic for this method or had imaginary modes came out at 0.3 to 4 times the measured value."}, "notes": ["The crystal is taken as perfectly ordered, and any mixing of its elements on one kind of site, as in a solid solution, would usually lower the conductivity, and greatly if their masses differ widely.", "The forces are those of the antiferromagnetic state that was calculated, at 0 K. Heat that the spins carry is left out, and so is their scattering of phonons. That scattering would lower the lattice's part, above all where the spins are disordered. In our test at 300 K, MnF₂, MnO and MnTe, and NiO and Fe₂O₃ with a U, came out at 0.7 to 1.4 times their measured conductivities, but Cr₂O₃ at 3.4 times.", "An element's sites are numbered in the order in which the structure lists them.", "Wavevectors q are in the reciprocal axes of the conventional cell.", "The remaining notes are on the crystal's structure and ground state.", "r²SCAN can choose the wrong magnetic order, or give one to a crystal that really has none."], "caution": "Some of these results are doubtful; see the notes after them.", "structure": {"cell": {"a": 9.785, "b": 7.999, "c": 9.714, "beta": 119.28}, "sites": [["Cu", "4g", 0, 0.1893, 0], ["Zn", "4i", 0.1529, 0, 0.6111], ["Zn", "8j", 0.0115, 0.3044, 0.3317], ["P", "4i", 0.2415, 0, 0.3576], ["P", "4i", 0.2981, 0, 0.9989], ["O", "4h", 0, 0.179, 0.5], ["O", "4i", 0.1416, 0, 0.0055], ["O", "4i", 0.2666, 0, 0.8307], ["O", "4i", 0.3118, 0, 0.5431], ["O", "4i", 0.3821, 0, 0.3289], ["O", "8j", 0.1022, 0.3426, 0.9159], ["O", "8j", 0.1477, 0.1594, 0.2891]], "relaxed_in": "r²SCAN", "starting_structure": "a calculated one from the Materials Project"}, "values": {"conductivity_W_per_m_K": null}, "ground_state": {"method": "r²SCAN", "program": "dft", "energy_above_hull_meV_per_atom": 36, "magnetic_order": "antiferromagnetic"}, "notes_on_the_results": {"notes": ["The conductivity isn't settled, since the fitted force constants give imaginary phonons, among them one of 21i cm⁻¹ at q = (1/6, 0, 1/12) (in the Brillouin zone of C2/m), with 38% of its kinetic energy on O (16% on O7), 34% on Zn (19% on Zn2 and 15% on Zn1), 15% on Cu and 13% on P, so the crystal may be unstable at 0 K in this method, though the error from the fit or the k-points can be as large in a soft mode.", "With the imaginary modes simply left out, phono3py gives 1.3 W/(m K) at 600 K, as a mean over directions, with principal values from 1.0 to 1.4. That is by relaxation times and tunnelling, and without four-phonon scattering. It may be far off, and counts as no value. In our test in DFT, five real crystals with modes of up to 110i cm⁻¹ came out at 0.3 to 1.9 times their measured conductivities.", "Its harmonic spectrum, by frozen waves, leaves it unsettled whether any mode is imaginary. The lowest came out at 10i cm⁻¹ at q = (1/2, 0, −1/4).", "The remaining notes are on the crystal's structure and ground state.", "Without a U, the gap in r²SCAN of a compound with moments on an open d shell can be several times too narrow."]}, "run_times": {"this_property": ["Drawing of randomly displaced supercells: 7 s on 4 vCPUs (AMD EPYC).", "r²SCAN single point, 40 runs (spin-polarised): from 49 s (240 atoms, 2 k-points) to 12 min (300 atoms, 12 k-points) on 16 vCPUs (AMD EPYC), summing to 91 min.", "PBEsol+U single point, 3 runs (60 atoms, spin-polarised): from 16 s (16 k-points) to 51 s (64 k-points) on 16 vCPUs (AMD EPYC), summing to 86 s.", "PBEsol+U search for the lowest filling of the orbitals (60 atoms, 6 k-points, spin-polarised, light settings): 85 s on 16 vCPUs (AMD EPYC).", "PBEsol+U relaxation (60 atoms, 16 k-points, spin-polarised, 6 steps): 44 s on 16 vCPUs (AMD EPYC).", "PBEsol+U single point with band energies, 2 runs (60 atoms, 64 k-points, spin-polarised): 69 s (bands at 21 k-points) and 2.3 min (bands at 69 k-points) on 16 vCPUs (AMD EPYC).", "PBEsol+U DFPT permittivity and Born charges with their ground state (60 atoms, 32 k-points, further k-points of its own for the field's response, spin-polarised): 2.9 min on 16 vCPUs (AMD EPYC).", "phono3py, harmonic phonons, after a fit of force constants to given forces (30 atoms, 250 q-points): 5.7 min on 16 vCPUs (AMD EPYC).", "phono3py, phonon Boltzmann transport by relaxation times with three-phonon scattering, after a fit of force constants to given forces (30 atoms, 250 q-points): 9.2 min on 16 vCPUs (Intel Xeon).", "Together these used 31 vCPU-hours."]}}